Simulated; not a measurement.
{"formula": "LaSc2Zn", "space_group": "P4/mmm", "property": "plasma frequency and Fermi velocity", "method": {"name": "r²SCAN", "program": "The DFT code and BoltzTraP2 26.3.1", "known_error": "In our tests on 28 metals, its plasma frequencies missed the measured ones by 13% in the median and were mostly too high, most of all in the magnets Fe and FeSn, at 1.7 and 2.6 times the measured."}, "notes": ["BoltzTraP2 interpolated the bands from 275 irreducible k-points. The sums over the Fermi surface are at 300 K, without spin–orbit coupling. The plasma frequency is Drude's, unscreened. All electrons are taken to have one mean free path λ, which isn't calculated. Correlations that make electrons heavier are left out.", "These are the figures of the magnetic order that is given, and can change much with that order.", "The remaining notes are on the crystal's structure and ground state.", "r²SCAN can give a metal moments that are too large, or that the real one lacks, and can choose the wrong order."], "values": {"plasma_frequency_eV": 3.76, "rms_fermi_velocity_1e5_m_per_s": 4.43, "resistivity_times_mean_free_path_1e-16_ohm_m2": 16.3, "lowest_plasma_frequency_eV": 0.74, "highest_plasma_frequency_eV": 4.58, "resistivity_times_mean_free_path_along_best_axis_1e-16_ohm_m2": 11.1, "resistivity_times_mean_free_path_along_worst_axis_1e-16_ohm_m2": 233}, "structure": {"cell": {"a": 3.438, "c": 8.256}, "sites": [["La", "1a", 0, 0, 0], ["Sc", "2h", 0.5, 0.5, 0.306], ["Zn", "1b", 0, 0, 0.5]], "relaxed_in": "r²SCAN", "starting_structure": "a calculated one from the Alexandria database"}, "ground_state": {"method": "r²SCAN", "program": "dft", "energy_above_hull_meV_per_atom": 68, "magnetic_order": "antiferromagnetic"}, "notes_on_the_results": {"notes": ["The plasma frequency is 4.58 eV in the ab plane and 0.74 along c, with a root mean square of 3.76. On their own k-mesh, these sums have 0.67 states per eV and atom at the Fermi level.", "The resistivity times λ is 11.1 × 10⁻¹⁶ Ω m² in the ab plane and 233 along c, with a harmonic mean of 16.3."]}, "run_times": {"this_property": ["r²SCAN single point with band energies, 5 runs (8 atoms, 1,156 k-points, spin-polarised): from 27 s (bands at 56 k-points) to 48 s (bands at 320 k-points) on 16 vCPUs (AMD EPYC), summing to 3.0 min.", "BoltzTraP2, band interpolation and Boltzmann transport, 3 runs (8 atoms, 16 bands): from 6 s (56 irreducible k-points) to 7 s (275 irreducible k-points) on 4 vCPUs, summing to 19 s.", "Together these used 48 vCPU-minutes."]}}